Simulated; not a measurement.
{"property": "adsorption energy", "adsorbate": "AcOH", "adsorbate_name": "acetic acid", "adsorbate_formula": "C2H4O2", "surface": "bare TaC(100)", "series": ["Adsorption of AcOH on the bare (100) faces of cubic nitrides and carbides, changing the compound"], "definition": "The energy of the slab with one adsorbate, less those of the relaxed clean slab and the free adsorbate, so that a negative one means binding. It has no zero-point, thermal or spin–orbit term.", "method": "Plane-wave PAW DFT, with a dipole correction and Gaussian smearing of 0.2 eV, extrapolated to none. r²SCAN+rVV10 relaxed the slabs at a cutoff of 570 eV with a shifted 3×3 mesh, and their energies are single points with a shifted 4×4 mesh. rev-vdW-DF2 and vdW-DF2 each relaxed the lowest structure and its references again, with no search of its own (so a looser form may be lower in it) and with the slab scaled to its own lattice, at 510 eV (570 for vdW-DF2). The free adsorbate is in a box, at Γ with 0.01 eV of smearing. The DFT code's cutoffs are the middle of a smooth edge, and its single points have its search for lower electronic states. The slab's runs have no spin.", "slab": "The slab was cut from the bulk crystal, with 4 atomic layers. The lowest 2 are held at the bulk's places. Its cell has 52 Ta and 52 C, and one adsorbate on one side, which is 0.78 per nm².", "search": "The learned potential PET-MAD with D3 and another learned potential proposed poses from 240 starts and 48 further moves. DFT took a few steps in 10 trials, and went on to relax 4. The search was for the whole molecule, and didn't look for its reactions, whose products may lie much lower. Starts were put in contact, so a barrier may lie between the gas and a structure here.", "known_errors": "Against 5 measured energies of small molecules on RuO₂, IrO₂ and TiN, r²SCAN+rVV10 failed our check. It missed them by 0.47 eV on average (41% of their mean), mostly binding too strongly. The other methods' errors in the energies were 31% in rev-vdW-DF2, 17% in vdW-DF2 and 36% in RPBE. Against the RPA on its own structures, on Cu, Ru, Mo and TiN, r²SCAN+rVV10 bound molecules more strongly by 0.42 eV on average (44%, in 38 cases), and atoms and radicals by 0.45 eV (12%, in 17). rev-vdW-DF2 did so by 21% and 13%. In 70 random cases, two searches that were at least as thorough as this one differed by over 0.05 eV in five (by up to 1.2 eV, or about 50%), and in a sixth only one of them found a minimum with the molecule whole. So a lower structure is missed in a few per cent or more. In 25 cases, 1.3 to 2 times the area moved the energy by 0.02 eV on average (1%), and 0.19 at most. On ten metallic faces two more held layers moved CO's and O's energies by 0.06 eV on average (2%), and by 0.13 at most.", "adsorption_energy_eV": {"r²SCAN+rVV10": -1.36, "rev-vdW-DF2": -1.12, "vdW-DF2": null}, "why_null": {"vdW-DF2": "It didn't keep this form in that functional. It is split into C2H3O (bonded to the surface's C and Ta) and OH (bonded to the surface's Ta). Within the adsorbate 1 C–O bond opened. Within the slab 3 Ta–C bonds opened."}, "agreement": "The 2 functionals agree on the sign. They span 0.24 eV, or 18% of r²SCAN+rVV10's value.", "log10_of_the_desorption_rate_per_s": {"about": "Only an estimate, which takes the binding energy for the barrier. Its prefactor of 1e16 per second is assumed, and could be off by two or three powers of ten. Each 0.1 eV of error in the energy is about another, and r²SCAN+rVV10 mostly binds too strongly, so the true rate is probably higher, and may lie outside the range. A reaction may come first.", "150 °C": {"r²SCAN+rVV10": 0, "range_over_the_functionals": [0, 3]}, "300 °C": {"r²SCAN+rVV10": 4, "range_over_the_functionals": [4, 6]}}, "in_r²SCAN+rVV10": {"geometry": {"about": "A bond here is a distance within 0.4 Å of the sum of two covalent radii, or 0.3 Å with H.", "binding": "2 of its O are each bonded to 1 Ta of the surface; 1 of its C is bonded to 1 C of the surface.", "bonds_to_the_surface": {"adsorbate O (which had bonds to 1 C) to surface Ta (which had 5 C among its neighbours)": {"ang": [2.04], "bond_index_ICOBI": [0.62]}, "adsorbate O (which had bonds to 1 C and 1 H) to surface Ta (which had 5 C among its neighbours)": {"ang": [2.21], "bond_index_ICOBI": [0.36]}, "adsorbate C (which had bonds to 1 C and 2 O) to surface C (which had bonds to 5 Ta)": {"ang": [1.55], "bond_index_ICOBI": [0.96]}}, "height_of_its_lowest_C_over_the_outermost_C_and_Ta_ang": 1.88, "its_most_changed_bonds_free_and_adsorbed_ang": {"C–O": [[1.356, 1.563], [1.203, 1.359]], "C–C": [[1.496, 1.512]], "C–H": [[1.085, 1.095], [1.091, 1.093], [1.09, 1.092]]}, "largest_move_in_the_slab_but_for_H_ang": {"C": 0.37}, "shortest_distance_to_its_periodic_images_ang": 8.21}, "parts_of_the_energy_eV": {"straining_the_slab": 0.85, "straining_the_adsorbate": 3.16, "joining_the_two_in_those_shapes": -5.37}, "rVV10's_term_within_the_whole_eV": -0.38, "bader_charges_e": {"net_on_the_adsorbate's_atoms": -0.72, "at_its_closest_bonds_before_and_after": {"adsorbate O (which had bonds to 1 C)": [-1.23, -1.21], "adsorbate O (which had bonds to 1 C and 1 H)": [-1.15, -1.1], "surface Ta (which had 5 C among its neighbours)": [1.98, 2.21], "adsorbate C (which had bonds to 1 C and 2 O)": [1.64, 0.95]}}, "dipole_of_the_free_adsorbate_debye": 1.77, "work_function_clean_and_covered_eV": [3.62, 3.55], "d_band_centre_of_the_clean_site_from_the_fermi_level_eV": {"Ta": 0.38}, "other_relaxed_structures": [{"binding": "1 of its O is bonded to 1 Ta of the surface.", "closest_bonds": ["adsorbate O (which had bonds to 1 C) to surface Ta (which had 5 C among its neighbours), 2.22 Å"], "energy_from_the_same_zero_eV": -1.29}], "structure": {"about": "In Å, from the slab's nearest atom, with z along the outward normal.", "cell_ang": [[11.354, 0.0, 0.0], [0.0, 11.354, 0.0], [0.0, 0.0, 28.0]], "adsorbate": ["C -0.39 0.38 2.53", "C 0.51 -0.17 1.45", "O 1.80 0.23 1.59", "O 0.52 -1.72 1.68", "H -1.39 -0.05 2.46", "H -0.47 1.47 2.42", "H 0.04 0.17 3.51", "H 1.37 -1.88 2.10"], "nearest_atoms_of_the_slab": ["C 0.00 0.00 0.00", "Ta 2.37 0.45 -0.36", "Ta 0.50 -2.30 -0.46", "C 2.71 -1.79 -0.42", "Ta -0.39 2.20 -0.55", "C 1.82 2.61 -0.39", "Ta -2.16 -0.46 -0.54", "C -1.69 -2.65 -0.38", "C 4.45 0.85 -0.33", "C 0.95 -4.40 -0.33", "C -2.55 1.73 -0.38", "Ta 3.15 -3.97 -0.55"]}}, "as_the_other_functionals_relaxed_it": {"rev-vdW-DF2": {"lattice_longer_by_percent": 0.2, "bond_from_its_O_to_Ta_ang": 2.06}}, "orbital_levels_from_the_vacuum_eV": {"about": "An empty level within 1.2 eV of the vacuum is left out.", "r²SCAN+rVV10": {"free_adsorbate": {"highest_filled": -6.82}}}, "runs_below": "They are those on the slab with its adsorbate, and any that ran out of memory. The references' had like inputs, and are left out with their warnings. The first steps were stopped after six on purpose, which the DFT code can call a failure.", "run_times": ["run in the DFT code that needed more memory, 14 runs: 198 to 685 s each on 8 vCPUs (AMD EPYC, Intel Xeon).", "relaxations with a learned potential, and not DFT (112 atoms): 49 s on one shared H100.", "search for poses with the learned potential PET-MAD-S 1.6.0 and D3 (112 atoms): 841 s on 16 vCPUs (Intel Xeon).", "r²SCAN+rVV10 first steps from several poses in the DFT code, 3 runs (112 atoms): 1,846 to 2,223 s each on 16 vCPUs (AMD EPYC, Intel Xeon).", "r²SCAN+rVV10 relaxation, 4 runs (112 atoms): 435 to 1,800 s each on 16 vCPUs (AMD EPYC, Intel Xeon).", "run in the DFT code that needed more memory, 2 runs: 930 to 1,118 s each on 16 vCPUs (AMD EPYC, Intel Xeon).", "r²SCAN+rVV10 single point (112 atoms): 1,734 s on 32 vCPUs (Intel Xeon).", "r²SCAN+rVV10 single point (112 atoms): 934 s on 16 vCPUs (Intel Xeon).", "rev-vdW-DF2 relaxation (112 atoms): 270 s on 16 vCPUs (AMD EPYC).", "rev-vdW-DF2 single point (112 atoms): 392 s on 16 vCPUs (Intel Xeon).", "vdW-DF2 relaxation (112 atoms): 1,023 s on 16 vCPUs (AMD EPYC).", "vdW-DF2 single point (112 atoms): 462 s on 16 vCPUs (Intel Xeon)."]}